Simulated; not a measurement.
{"title": "On amorphous HfOF₂, one Hf atom takes 4 acac in exchange for the surface's halide", "sort": "ligand exchange", "process": "A model of a step in thermal atomic layer etching. Materials and reagents are varied systematically, so this pair needn't be a known or workable etch.", "surface": "amorphous HfOF₂. The reacting atom is one of the top Hf atoms, chosen for its bonds to F. As prepared it has 6 F as neighbours, of which 1 F is terminal. But the starting surface here is a rebuilt form that a search found, 0.24 eV below the prepared one in r²SCAN+rVV10, in which the Hf atom has moved 2.1 Å and has 6 F and 1 O as neighbours.", "notation": "Each energy is that of its equation's right side less the left, so it's negative where energy is released. What isn't in square brackets is a gas. acac is acetylacetonate.", "series": [{"series": "On fluorides and fluorinated surfaces, a metal atom takes 4 acac in exchange for the surface's halide", "what_changes": "the surface", "here": "amorphous HfOF₂"}, {"series": "On amorphous HfOF₂, one Hf atom takes 4 of an anionic ligand in exchange for the surface's halide", "what_changes": "the ligand", "here": "acac"}, {"series": "On amorphous HfOF₂, one Hf atom takes one acac after another", "what_changes": "their number", "here": 4}, {"series": "On fluorides and fluorinated surfaces, a metal atom takes as many acac as its valence", "what_changes": "the surface", "here": "amorphous HfOF₂"}], "method": {"slab": "The slab is the lowest of 16 melts that were quenched within about 25 ps by the learned potential PET-MAD with D3(BJ). Both its sides were relaxed in r²SCAN+rVV10 before its lowest atoms were held. For this record DFT relaxed all but the 36 held atoms of the slab's 104 (Hf₂₆O₂₆F₅₂), in a periodic cell of 11.80 by 11.80 Å at 90° (1.39 nm²) that is 32.5 Å high.", "dft": "Plane-wave PAW DFT in our DFT code, with a cutoff of 570 eV (around which the plane waves fade out), the Γ point alone, Gaussian smearing of 0.02 eV and a dipole correction. Each gas is one molecule in a box, at the same cutoff. Structures were converged on r²SCAN+rVV10's own forces, to 0.03 eV/Å unless a doubt says otherwise, by our optimiser, in which a learned potential only chooses the next point. Each energy is then a single point with a search for lower electronic states, magnetic ones included. The values in HSE06-D3(BJ), rev-vdW-DF2, RPBE and ωB97M-V are such single points on r²SCAN+rVV10's structures, and not those methods' own minima or saddles. RPBE has no dispersion term, so can put a state that dispersion binds, as it does a large adsorbed molecule, far too high.", "search": "Each changed surface was searched with the potential PET-MAD-S 1.6, learned from r²SCAN without spin, with D3(BJ) added, in 432 to 624 relaxations from random starts, short hot dynamics, ligands placed anew and hops of anions. Only forms in which every ligand is whole and bonded to the reacting atom, and no other metal atom has moved by over 1.6 Å, were counted. Those counts include a deeper search, from new starts and with more moves of anions, for the surface with 3 acac on its Hf atom and 3 F fewer, the surface with 4 acac on its Hf atom and 4 F fewer and the surface without its Hf atom and 4 F. The vacancy was also searched without the limit on moves, which gained 0.1 eV at most. More starts were then made from these states' forms and their relatives' (with other ligands, or more or fewer, on this slab or a like one), and most were first relaxed and ranked with a second learned potential. Such a start led DFT to the given form of [the starting surface]. This record's counts and times leave out that ranking, and the starts that weren't kept. Molecules' shapes and spins were searched with the learned potential OrbMol-v2. DFT relaxed the lowest one or few of each, and its own lowest is given. A lower form may exist."}, "known_errors": ["This sort missed our check against the temperatures at which chlorosilanes and TiCl₄ begin to etch fluoride powders, which tests only an order. Over 17 cases, the energy of an atom's whole removal from one flat face in r²SCAN+rVV10 put 28 of 38 like pairs (74%) in the measured order, where the mark was 75% and chance gives 50%. Those cases rest on seven slabs, and no other ligand or sort of surface was tested.", "A search with twice the effort and another seed led DFT to a form of one of the changed surfaces over 0.1 eV lower in 11 of 46 repeated cases (by up to 1.33 eV). Those repeats were made without any deeper search. On halides, slabs with 1.5 to 2.1 times the atoms changed 12 cases' energies by 0.076 eV on average (2.1% of their mean size), and by at most 0.22. VASP, on the same structures and where it found the same total moments, changed 26 cases' energies by 0.035 eV on average (1.3% of their mean size), and by at most 0.18. A finer k-mesh changed 24 cases' energies by 0.007 eV on average (0.2% of their mean size), and by at most 0.08.", "With two or more ligands on the atom, one search alone can miss a far lower form. ", "Molecules and crystals passed our check of the changes between like cases, against measured or tabulated enthalpies, which include the vibrations that these energies lack. r²SCAN+rVV10's mean errors, with their shares of the enthalpies' mean size, were 0.17 eV (5%) for 19 sublimations of halides, 0.10 eV (9%) for 13 gaseous dimers and adducts, 0.31 eV (33%) for 9 gas reactions that each exchange two to four F for Cl (half of it from InF₃ alone) and 0.33 eV (35%) for 4 reactions that form gaseous acetylacetonates. In the first two groups its values mostly lie above the enthalpies. On r²SCAN+rVV10's structures the four shares were 4, 8, 50 and 52% in HSE06-D3(BJ); 11, 10, 39 and 46% in rev-vdW-DF2; 43, 42, 41 and 53% in RPBE; 4, 5, 35 and 24% in ωB97M-V.", "Energies are electronic ones, extrapolated to no smearing, with no zero-point, thermal or entropy terms and no spin–orbit coupling. They hold for this slab and coverage, and the slab's size wasn't varied for this case.", "These are differences between minima. No barrier was calculated, nor any decomposition of the ligands, and each gas is the one written molecule, though some would condense or form larger ones."], "doubts": ["An amorphous surface has many unlike sites, and this is one site of one small model.", "Some of these results are doubtful; see the notes after them."], "values": [{"quantity": "energy to take up the last ligand from its acid", "definition": "[the surface with 3 acac on its Hf atom and 3 F fewer] + Hacac → [the surface with 4 acac on its Hf atom and 4 F fewer] + HF", "eV": {"r²SCAN+rVV10": 0.68, "HSE06-D3(BJ)": 0.77, "rev-vdW-DF2": 0.85, "RPBE": 2.52, "ωB97M-V": 0.63}, "agreement": "The 4 methods with dispersion agree on the sign, and span 0.22 eV, or 32% of r²SCAN+rVV10's value. RPBE, without dispersion, has the same sign as r²SCAN+rVV10."}, {"quantity": "energy for the atom to leave with its ligands", "definition": "[the surface with 4 acac on its Hf atom and 4 F fewer] → [the surface without its Hf atom and 4 F] + Hf(acac)₄", "eV": {"r²SCAN+rVV10": 3.4, "HSE06-D3(BJ)": 3.05, "rev-vdW-DF2": 2.35, "RPBE": -2.57, "ωB97M-V": 3.57}, "agreement": "The 4 methods with dispersion agree on the sign, and span 1.22 eV, or 36% of r²SCAN+rVV10's value. RPBE, without dispersion, has the opposite sign to r²SCAN+rVV10."}, {"quantity": "energy for the atom to leave as its plain halide", "definition": "[the starting surface] → [the surface without its Hf atom and 4 F] + HfF₄", "eV": {"r²SCAN+rVV10": 3.19, "HSE06-D3(BJ)": 2.64, "rev-vdW-DF2": 2.25, "ωB97M-V": 3.29}}, {"quantity": "energy of the whole removal from this site", "definition": "[the starting surface] + 4 Hacac → [the surface without its Hf atom and 4 F] + Hf(acac)₄ + 4 HF", "eV": {"r²SCAN+rVV10": 3.15, "HSE06-D3(BJ)": 2.7, "rev-vdW-DF2": 2.6, "ωB97M-V": 2.84}}, {"quantity": "energy to take up the last ligand from another reagent", "definition": "[the surface with 3 acac on its Hf atom and 3 F fewer] + Sn(acac)₂ → [the surface with 4 acac on its Hf atom and 4 F fewer] + SnF(acac)", "eV": {"r²SCAN+rVV10": 0.45, "HSE06-D3(BJ)": 0.54, "rev-vdW-DF2": 0.59, "RPBE": 1.95, "ωB97M-V": 0.48}, "agreement": "The 4 methods with dispersion agree on the sign, and span 0.14 eV, or 31% of r²SCAN+rVV10's value. RPBE, without dispersion, has the same sign as r²SCAN+rVV10."}, {"quantity": "energy of the whole removal from this site by that reagent", "definition": "[the starting surface] + 4 Sn(acac)₂ → [the surface without its Hf atom and 4 F] + Hf(acac)₄ + 4 SnF(acac)", "eV": {"r²SCAN+rVV10": 2.23, "HSE06-D3(BJ)": 1.79, "rev-vdW-DF2": 1.55, "ωB97M-V": 2.25}}], "notes": ["In the search for the surface with 3 acac on its Hf atom and 3 F fewer, the learned potential met a form 0.28 eV below its own lowest, in which a ligand was no longer bonded to the reacting atom, and which DFT didn't calculate. That form was passed over, so the state may be metastable.", "With 3 acac, the Hf atom has moved 2.0 Å from its place in the rebuilt surface.", "In the search for the surface with 4 acac on its Hf atom and 4 F fewer, the learned potential met a form 0.49 eV below its own lowest, in which a ligand was no longer bonded to the reacting atom, and which DFT didn't calculate. That form was passed over, so the state may be metastable.", "With 4 acac, the Hf atom has moved 2.7 Å from its place in the rebuilt surface."], "states": {"about": "All of these are r²SCAN+rVV10's, unless a key names another method. An atom's number is its place in the cell, and a bonded neighbour is any atom within about 1.3 times the sum of the covalent radii. A slab's gap and edges are those of the whole thin slab at its k-points, surface states and underside included, so they aren't the material's own. Where a molecule has no bound empty level, its LUMO is a state of its box. The dipole is the whole cell's, and is positive where its positive end is on top. Numbers differ from state to state. Positions are those of the reacting atom, its ligands and their bonded neighbours, or of the atoms around a vacancy, with the vacuum along +z.", "each": [{"state": "the starting surface", "formula": "Hf₂₆O₂₆F₅₂", "other_starts_relaxed_by_dft_lie_higher_by_eV": [0.24], "bonded_neighbours_Å": {"Hf59": "F48 1.88, F13 2.02, F25 2.12, F28 2.12, F46 2.13, F42 2.18, O89 2.20"}, "bonds_that_tie_it_to_the_surface_Å": {"Hf59": [2.02, 2.12, 2.12, 2.13, 2.18, 2.2]}, "bader_charges_e": {"Hf59": 2.86}, "gap_eV": {"r²SCAN+rVV10": 4.99, "HSE06-D3(BJ)": 6.2}, "band_edges_from_the_vacuum_eV": {"r²SCAN+rVV10": {"highest_filled": -8.75, "lowest_empty": -3.75}, "HSE06-D3(BJ)": {"highest_filled": -9.54, "lowest_empty": -3.34}}, "positions_Å": "F13 4.50 -0.51 15.27; F25 7.27 -3.07 15.65; F28 6.74 0.88 15.06; F42 4.94 -2.58 16.37; F46 8.11 -1.32 14.35; F48 6.92 -0.79 17.37; Hf59 6.40 -1.14 15.60; O89 5.67 -2.30 13.86"}, {"state": "the surface with 3 acac on its Hf atom and 3 F fewer", "formula": "Hf₂₆C₁₅H₂₁O₃₂F₄₉", "other_starts_relaxed_by_dft_lie_higher_by_eV": [0.0, 0.09, 0.2], "bonded_neighbours_Å": {"Hf56": "O116 2.04, O130 2.08, O136 2.14, O102 2.27, F14 2.06, F28 2.08, F25 2.10"}, "bonds_that_tie_it_to_the_surface_Å": {"Hf56": [2.06, 2.08, 2.1]}, "ligands'_bonds_to_metal_atoms_Å": ["acac: O102–Hf53 2.47, O102–Hf56 2.27, O108–Hf50 2.08", "acac: O116–Hf56 2.04, O122–Hf59 2.29, O122–Hf72 2.33", "acac: O130–Hf56 2.08, O136–Hf56 2.14"], "rise_from_its_starting_place_Å": 0.32, "bader_charges_e": {"Hf56": 2.85, "O102": -1.29, "O108": -1.29, "O116": -1.26, "O122": -1.29, "O130": -1.25, "O136": -1.24, "sum over the ligands": -1.91}, "gap_eV": {"r²SCAN+rVV10": 3.13, "HSE06-D3(BJ)": 3.95}, "dipole_e_Å": 2.06}, {"state": "the surface with 4 acac on its Hf atom and 4 F fewer", "formula": "Hf₂₆C₂₀H₂₈O₃₄F₄₈", "other_starts_relaxed_by_dft_lie_higher_by_eV": [0.0, 0.05, 0.5, 0.59, 0.73, 0.73], "bonded_neighbours_Å": {"Hf55": "O121 2.08, O115 2.09, O135 2.10, O107 2.16, O143 2.23, O149 2.32, F43 2.12, F37 2.21"}, "bonds_that_tie_it_to_the_surface_Å": {"Hf55": [2.12, 2.21]}, "ligands'_bonds_to_metal_atoms_Å": ["acac: O101–Hf71 2.05, O107–Hf55 2.16", "acac: O115–Hf55 2.09, O121–Hf55 2.08", "acac: O129–Hf58 2.06, O135–Hf55 2.10", "acac: O143–Hf55 2.23, O143–Hf71 2.46, O149–Hf52 2.51, O149–Hf55 2.32"], "rise_from_its_starting_place_Å": 0.87, "bader_charges_e": {"Hf55": 2.85, "O101": -1.28, "O107": -1.25, "O115": -1.25, "O121": -1.22, "O129": -1.28, "O135": -1.25, "O143": -1.26, "O149": -1.27, "sum over the ligands": -2.58}, "gap_eV": {"r²SCAN+rVV10": 3.32, "HSE06-D3(BJ)": 4.17}, "band_edges_from_the_vacuum_eV": {"r²SCAN+rVV10": {"highest_filled": -5.43}, "HSE06-D3(BJ)": {"highest_filled": -5.92, "lowest_empty": -1.74}}, "dipole_e_Å": 2.28, "positions_Å": "F37 10.86 -0.75 15.32; F43 8.68 -1.52 14.42; Hf52 7.57 -3.11 13.62; Hf55 9.00 -1.08 16.47; Hf58 11.96 0.72 13.93; Hf71 12.42 -2.29 15.41; O101 12.76 -2.02 17.41; C102 13.12 -1.65 18.58; C103 14.39 -2.24 19.08; C104 12.35 -0.80 19.36; C105 11.06 -0.35 19.00; C106 10.24 0.38 20.02; O107 10.58 -0.58 17.86; H108 14.25 -3.32 19.19; H109 14.69 -1.83 20.04; H110 15.18 -2.12 18.33; H111 12.72 -0.54 20.35; H112 10.81 1.21 20.45; H113 10.00 -0.30 20.84; H114 9.32 0.75 19.59; O115 8.33 -1.54 18.39; C116 7.20 -1.45 19.01; C117 7.17 -2.10 20.36; C118 6.09 -0.81 18.50; C119 6.04 -0.33 17.17; C120 4.84 0.39 16.68; O121 7.02 -0.45 16.38; H122 6.20 -2.02 20.83; H123 7.93 -1.65 21.00; H124 7.44 -3.15 20.24; H125 5.20 -0.74 19.10; H126 5.01 1.46 16.80; H127 3.94 0.09 17.21; H128 4.72 0.24 15.61; O129 11.96 1.51 15.84; C130 11.85 2.22 16.90; C131 13.12 2.69 17.53; C132 10.61 2.58 17.42; C133 9.37 2.04 17.07; C134 8.13 2.68 17.62; O135 9.24 1.01 16.33; H136 12.98 2.94 18.58; H137 13.49 3.59 17.01; H138 13.88 1.92 17.42; H139 10.62 3.34 18.19; H140 8.35 3.30 18.49; H141 7.38 1.93 17.86; H142 7.71 3.31 16.83; O143 10.34 -2.86 16.59; C144 10.11 -3.92 17.31; C145 11.29 -4.59 17.94; C146 8.84 -4.42 17.56; C147 7.69 -3.99 16.90; C148 6.41 -4.72 17.09; O149 7.68 -2.96 16.12; H150 11.06 -5.62 18.21; H151 11.55 -4.03 18.85; H152 12.16 -4.59 17.29; H153 8.77 -5.30 18.17; H154 5.75 -4.09 17.69; H155 6.56 -5.69 17.56; H156 5.89 -4.87 16.14"}, {"state": "Hacac", "formula": "C₅H₈O₂", "bonded_neighbours_Å": {"H1": "O8 1.03"}, "bader_charges_e": {"H1": 0.65, "O8": -1.2}}, {"state": "HF", "formula": "HF", "bonded_neighbours_Å": {"H1": "F2 0.92"}, "bader_charges_e": {"H1": 0.72, "F2": -0.72}}, {"state": "the surface without its Hf atom and 4 F", "formula": "Hf₂₅O₂₆F₄₈", "other_starts_relaxed_by_dft_lie_higher_by_eV": [0.02, 0.18, 0.25, 0.31], "bonded_neighbours_Å": {"O84": "Hf52 2.00, Hf49 2.10, Hf50 2.25", "F23": "Hf49 1.91", "Hf52": "F45 1.90, F11 2.25, O84 2.00, O91 2.01, O81 2.18, O86 2.30", "F26": "Hf61 1.88", "Hf49": "F23 1.91, F5 2.12, O99 2.01, O85 2.07, O84 2.10, O98 2.19", "Hf61": "F26 1.88, F47 2.04, F34 2.06, F6 2.07, F33 2.09, F9 2.13, F17 2.20", "F44": "Hf70 1.89", "Hf54": "O81 2.01, O96 2.01, O99 2.02, O94 2.08, F24 2.04, F36 2.16"}, "gap_eV": {"r²SCAN+rVV10": 5.14, "HSE06-D3(BJ)": 6.32}, "dipole_e_Å": -0.27, "positions_Å": "F23 4.69 -2.60 16.43; F26 7.35 1.70 15.04; F44 -0.54 -2.48 16.90; Hf49 3.75 -2.59 14.77; Hf52 7.45 -3.10 13.52; Hf54 4.78 -5.40 12.50; Hf61 6.44 1.83 13.40; O84 5.61 -2.37 13.82"}, {"state": "Hf(acac)₄", "formula": "HfC₂₀H₂₈O₈", "other_starts_relaxed_by_dft_lie_higher_by_eV": [0.0], "bonded_neighbours_Å": {"Hf1": "8 O at 2.15 to 2.19"}, "bader_charges_e": {"Hf1": 2.81, "O2": -1.24, "O8": -1.24, "O16": -1.24, "O22": -1.24, "O30": -1.24, "O36": -1.24, "O44": -1.24, "O50": -1.24}, "homo_lumo_gap_eV": {"r²SCAN+rVV10": 3.56, "HSE06-D3(BJ)": 4.37}, "positions_Å": "Hf1 10.89 11.56 10.70; O2 10.85 9.41 10.53; C3 11.74 8.51 10.58; C4 11.23 7.12 10.84; C5 13.10 8.73 10.40; C6 13.60 9.99 10.04; C7 15.05 10.17 9.71; O8 12.89 11.04 9.97; H9 10.46 6.87 10.10; H10 10.74 7.10 11.82; H11 12.02 6.37 10.81; H12 13.78 7.89 10.43; H13 15.14 10.59 8.70; H14 15.61 9.23 9.76; H15 15.49 10.90 10.40; O16 9.60 13.33 10.81; C17 8.40 13.51 11.17; C18 7.79 14.83 10.76; C19 7.65 12.59 11.91; C20 8.23 11.42 12.42; C21 7.43 10.52 13.31; O22 9.42 11.06 12.20; H23 8.41 15.64 11.14; H24 6.77 14.94 11.11; H25 7.81 14.89 9.67; H26 6.64 12.84 12.17; H27 7.35 9.54 12.83; H28 6.43 10.90 13.51; H29 7.96 10.38 14.25; O30 11.94 10.87 12.50; C31 13.03 11.21 13.06; C32 13.56 10.25 14.09; C33 13.72 12.39 12.77; C34 13.19 13.36 11.93; C35 13.90 14.67 11.74; O36 12.10 13.24 11.29; H37 12.80 10.09 14.85; H38 14.48 10.60 14.55; H39 13.73 9.28 13.61; H40 14.64 12.60 13.30; H41 13.21 15.49 11.98; H42 14.17 14.78 10.69; H43 14.79 14.75 12.35; O44 11.18 12.52 8.80; C45 10.40 12.93 7.89; C46 11.00 13.92 6.93; C47 9.08 12.51 7.74; C48 8.53 11.51 8.55; C49 7.15 10.99 8.26; O50 9.13 10.99 9.53; H51 11.30 14.81 7.49; H52 10.31 14.20 6.14; H53 11.91 13.50 6.50; H54 8.50 12.90 6.91; H55 6.69 11.46 7.39; H56 6.52 11.15 9.14; H57 7.21 9.91 8.11"}, {"state": "HfF₄", "formula": "HfF₄", "bonded_neighbours_Å": {"Hf1": "F5 1.89, F2 1.89, F4 1.89, F3 1.89"}, "bader_charges_e": {"Hf1": 2.78, "F5": -0.69}}, {"state": "Sn(acac)₂", "formula": "SnC₁₀H₁₄O₄", "bonded_neighbours_Å": {"Sn1": "O8 2.15, O22 2.15, O2 2.26, O16 2.26"}, "bader_charges_e": {"Sn1": 1.45, "O22": -1.25}}, {"state": "SnF(acac)", "formula": "SnC₅H₇O₂F", "bonded_neighbours_Å": {"Sn1": "F2 1.96, O9 2.13, O3 2.13"}, "bader_charges_e": {"Sn1": 1.44, "F2": -0.76, "O9": -1.25}}]}, "notes_on_the_results": {"doubts": ["In the surface with 3 acac on its Hf atom and 3 F fewer the ligands come within 2.4 Å of their periodic images, so its energy is that of a crowded layer.", "In the surface with 4 acac on its Hf atom and 4 F fewer the ligands come within 2.4 Å of their periodic images, so its energy is that of a crowded layer."]}, "run_times": ["r²SCAN+rVV10 relaxation in our DFT code, with the learned potential PET-MAD choosing the steps, 25 runs (99 to 156 atoms): 48 to 349 s each on 16 vCPUs (AMD EPYC, Intel Xeon, Intel Xeon 6975P-C).", "r²SCAN+rVV10 single point in our DFT code, with a search for lower electronic states, 25 runs (99 to 156 atoms): 113 to 839 s each on 16 vCPUs (AMD EPYC, AMD EPYC 9755, Intel Xeon, Intel Xeon 6975P-C).", "search for low forms with the learned potential PET-MAD and D3(BJ), 11 runs (99 to 156 atoms): 1,598 to 5,087 s each on 16 vCPUs (AMD EPYC, Intel Xeon).", "search for low forms with the learned potential PET-MAD and D3(BJ) (104 atoms): 1,740 s on 32 vCPUs (AMD EPYC).", "rev-vdW-DF2 single point in our DFT code, with a search for lower electronic states, 5 runs (99 to 156 atoms): 53 to 165 s each on 16 vCPUs (AMD EPYC, AMD EPYC 9755, Intel Xeon, Intel Xeon 6975P-C).", "RPBE single point in our DFT code, with a search for lower electronic states, 5 runs (99 to 156 atoms): 50 to 140 s each on 16 vCPUs (AMD EPYC, AMD EPYC 9755, Intel Xeon, Intel Xeon 6975P-C).", "HSE06-D3(BJ) single point in our DFT code, with a search for lower electronic states, 3 runs (104 to 156 atoms): 24 to 26 s each on one H100.", "ωB97M-V single point in our DFT code, with a search for lower electronic states, 3 runs (104 to 156 atoms): 55 to 62 s each on one H100.", "search for a molecule's low forms with the learned potential OrbMol-v2, 6 runs (2 to 57 atoms): 16 to 932 s each on 8 vCPUs (AMD EPYC, Intel Xeon).", "r²SCAN+rVV10 relaxation of a molecule in our DFT code, with the learned potential OrbMol-v2 choosing the steps, 7 runs (2 to 57 atoms): 12 to 823 s each on 16 vCPUs (AMD EPYC).", "r²SCAN+rVV10 single point of a molecule in our DFT code, with a search for lower electronic states, 4 runs (2 to 16 atoms): 32 to 57 s each on 8 vCPUs (AMD EPYC).", "rev-vdW-DF2 single point of a molecule in our DFT code, with a search for lower electronic states, 4 runs (2 to 16 atoms): 18 to 34 s each on 8 vCPUs (AMD EPYC).", "RPBE single point of a molecule in our DFT code, with a search for lower electronic states, 4 runs (2 to 16 atoms): 9 to 20 s each on 8 vCPUs (AMD EPYC).", "HSE06-D3(BJ) single point of a molecule in our DFT code, with a search for lower electronic states, 5 runs (5 to 57 atoms): 11 to 19 s each on one H200.", "ωB97M-V single point of a molecule in our DFT code, with a search for lower electronic states, 4 runs (15 to 57 atoms): 21 to 52 s each on one H200.", "HSE06-D3(BJ) single point of a molecule in our DFT code, with a search for lower electronic states (2 atoms): 19 s on 8 vCPUs (AMD EPYC).", "ωB97M-V single point of a molecule in our DFT code, with a search for lower electronic states (2 atoms): 66 s on 8 vCPUs (AMD EPYC).", "HSE06-D3(BJ) single point in our DFT code, with a search for lower electronic states, 2 runs (99 atoms): 599 to 848 s each on 16 vCPUs (AMD EPYC, Intel Xeon).", "ωB97M-V single point in our DFT code, with a search for lower electronic states, 2 runs (99 atoms): 1,665 to 1,842 s each on 16 vCPUs (AMD EPYC).", "r²SCAN+rVV10 single point of a molecule in our DFT code, with a search for lower electronic states, 3 runs (29 to 57 atoms): 47 to 133 s each on 16 vCPUs (AMD EPYC).", "rev-vdW-DF2 single point of a molecule in our DFT code, with a search for lower electronic states, 2 runs (29 to 57 atoms): 32 to 49 s each on 16 vCPUs (AMD EPYC).", "RPBE single point of a molecule in our DFT code, with a search for lower electronic states, 2 runs (29 to 57 atoms): 17 to 44 s each on 16 vCPUs (AMD EPYC).", "ωB97M-V single point of a molecule in our DFT code, with a search for lower electronic states (5 atoms): 17 s on one H100."]}